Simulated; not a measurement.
{"material": "amorphous Bi₆₁Al₃₂Ge₇ oxide", "nominal_atomic_percent": {"Al": 12.62, "Bi": 24.06, "Ge": 2.76, "O": 60.55}, "how_its_cells_were_made": "The learned potential PET-MAD-S 1.6 cooled 6 melts of about 100 atoms (starting temperature 3500 to 4100 K) at 78 to 90 K/ps, with its pressure corrected to DFT's, to 45% of their starting temperature, and then to 300 K in a few ps. VASP, in r²SCAN+rVV10 without spin, then relaxed each glass's atoms and volume at 0 K. Springs kept the hot anions from pairing. So fast a quench leaves more disorder than a real glass has, and the composition may really crystallise or unmix.", "cell": "Number 6 of 6. One cell's values scatter about the glass's.", "atoms_in_the_cell": {"Al": 13, "Bi": 23, "Ge": 3, "O": 60}, "structure": {"method": "A learned potential's quench, last relaxed in r²SCAN+rVV10 by our DFT code.", "cubic_cell_side_angstrom": 11.473, "positions_angstrom": {"Al": [[9.87, 7.82, 5.82], [9.25, 9.99, 8.17], [8.39, 8.43, 3.72], [1.76, 10.26, 1.19], [4.74, 1.18, 7.92], [5.96, 1.38, 4.6], [3.43, 0.94, 5.43], [9.84, 5.28, 10.88], [6.55, 2.27, 1.75], [8.67, 2.54, 10.75], [2.3, 10.43, 6.66], [7.99, 11.11, 1.81], [5.39, 4.98, 1.13]], "Bi": [[7.37, 7.26, 0.28], [9.36, 0.13, 4.57], [7.29, 6.35, 6.99], [3.3, 2.15, 0.25], [3.09, 4.27, 8.08], [3.34, 10.28, 10.15], [8.22, 1.92, 7.39], [6.68, 11.1, 10.02], [3.03, 7.15, 1.68], [6.73, 10.07, 6.58], [4.57, 7.22, 9.6], [0.16, 2.22, 5.96], [10.53, 2.64, 1.69], [0.9, 9.4, 4.02], [0.55, 7.86, 8.13], [4.66, 10.52, 2.41], [4.76, 4.67, 4.5], [10.9, 6.75, 2.09], [6.44, 4.28, 9.57], [10.55, 9.66, 11.45], [11.47, 0.98, 9.52], [8.57, 5.08, 4.06], [1.14, 5.68, 4.99]], "Ge": [[3.71, 7.63, 6.49], [2.14, 2.87, 3.42], [1.23, 4.71, 11.15]], "O": [[9.93, 8.56, 7.47], [3.34, 11.27, 0.67], [5.05, 1.72, 6.07], [7.69, 1.77, 9.55], [6.61, 6.62, 9.79], [2.6, 9.99, 2.77], [9.18, 6.14, 5.85], [0.27, 4.21, 6.3], [8.7, 10.55, 0.31], [7.04, 5.28, 0.71], [3.02, 1.86, 2.3], [1.4, 6.05, 0.83], [0.77, 11.06, 11.32], [4.56, 0.53, 9.75], [7.7, 9.72, 2.83], [10.14, 8.42, 4.12], [2.38, 8.77, 0.32], [6.68, 5.56, 5.13], [3.03, 9.08, 5.8], [0.44, 2.45, 3.59], [7.29, 0.31, 4.94], [2.67, 4.38, 10.17], [7.38, 4.32, 7.7], [1.88, 11.44, 5.28], [9.1, 0.75, 2.6], [0.2, 7.48, 6.07], [3.85, 6.51, 5.18], [1.29, 7.41, 3.21], [8.04, 2.56, 0.9], [2.55, 6.94, 7.66], [9.31, 6.95, 11.08], [5.2, 9.34, 10.51], [10.87, 5.44, 3.72], [5.21, 3.19, 0.91], [6.3, 0.31, 7.94], [4.58, 0.3, 4.1], [10.27, 1.93, 8.01], [6.37, 0.47, 1.59], [7.59, 9.55, 8.64], [4.46, 2.8, 8.55], [4.41, 6.1, 0.17], [8.78, 11.14, 6.94], [4.81, 5.42, 8.33], [8.05, 8.5, 5.49], [2.72, 2.52, 5.06], [9.59, 2.13, 5.23], [1.17, 3.17, 0.58], [10.26, 4.77, 1.08], [3.43, 0.2, 7.21], [10.23, 10.72, 9.43], [10.28, 1.86, 11.01], [5.14, 8.08, 7.41], [5.07, 5.59, 2.72], [6.33, 2.65, 3.46], [2.48, 4.57, 3.29], [1.23, 9.83, 7.88], [0.16, 9.87, 2.0], [8.36, 6.86, 2.89], [11.41, 5.16, 10.09], [8.72, 4.18, 10.14]]}}, "density": {"method": "The volume that VASP's r²SCAN+rVV10 gave after the learned potential's quench.", "known_error": "It was 4% from the measured density (root mean square) in 45 oxide glasses and dense films.", "g_per_cm3": 6.97}, "thermal_conductivity": {"method": "Calculated by the harmonic theory of Allen and Feldman, in r²SCAN+rVV10 without spin, by our plane-wave PAW DFT code. That relaxed the cell's atoms again at its volume, to 0.003 eV/Å, and found its force constants by perturbation theory, at 500 eV and Γ. They were interpolated to 4×4×4 wavevectors, with the long-ranged forces of the Born charges. A mode's diffusivity sums its couplings to the others by the heat flux, and we gave that sum's delta function a Gaussian's standard deviation of 1 meV, which is four spacings of the lower half of the modes. The modes have Bose–Einstein statistics, and the structure is frozen at every temperature. Anharmonicity, the long free paths of sound waves, any electrons' heat and a film's interfaces are left out.", "known_error": "It usually reads low, and it failed its check on films. For about 55 bulk oxide glasses at room temperature, it gave a median 0.8 of the measured value, and 0.65 to 1.1 for eight in ten. About a quarter of those were measured as diffusivities, which we multiplied by our own heat capacities. For 19 oxide and nitride films the median was 0.8 too, but that range was 0.5 to 1.6, and it predicted the changes between one laboratory's films no better than assuming none. In–Zn and In–Ga–Zn oxides read 0.45 to 0.75, and no oxide of Hf or Zr could be checked. Other temperatures are nearly unchecked, and the cold values can be much lower still, as Si₃N₄'s was at 100 K.", "at_300_k_w_per_m_k": 0.528, "along_x_y_and_z_at_300_k_w_per_m_k": [0.547, 0.503, 0.535], "by_temperature_w_per_m_k": {"100 K": 0.28, "150 K": 0.376, "200 K": 0.446, "250 K": 0.494, "300 K": 0.528, "400 K": 0.57, "500 K": 0.594, "600 K": 0.608}}, "dielectric_response": {"method": "Perturbation theory in r²SCAN+rVV10 by our DFT code, on a shifted 2×2×2 mesh, with the ions' part from the harmonic modes at Γ. One soft mode can dominate that part in a cell.", "known_error": "These weren't themselves checked against measurements. In 356 oxide cells both constants were a median 2% above those of a method in VASP, whose static constant erred by about 25% against measured oxides. That one was 1.6 to 1.8 times too high for five of nine films with much La or Zr, and only 0.4 to 0.6 of the four highest measured constants, those of Nb₂O₅, SrTa₂O₆, LaLuO₃ and a bismuth borate.", "electronic_dielectric_constant": 4.38, "static_dielectric_constant": 24.1, "mean_born_charges_e": {"Al": 2.82, "Bi": 3.93, "Ge": 3.39, "O": -2.29}}, "run_times": ["r²SCAN+rVV10 relaxation, perturbation theory with a field and Allen–Feldman sums in our DFT code (99 atoms): 659 s on 16 vCPUs (AMD EPYC)."]}